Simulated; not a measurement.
{"formula": "BaLa2In2", "space_group": "P4/mbm", "property": "orbital make-up of the electronic states", "method": {"name": "r²SCAN, with Löwdin's projections of the states", "program": "our DFT code", "known_error": "In our tests on 61 crystals, our DFT code and VASP agreed within 0.05 eV on a centre and 1 point on a share nine times in ten, but another choice of orbitals often changes a share by 10 to 60% of itself, and typically moves a centre by 0.1 eV, or by 0.3 for an early metal's d and 0.7 for a metal's p."}, "notes": ["Our DFT code projects the states on free atoms' orbitals, made orthogonal by Löwdin's method, and our own script averages over energy, so counts and shares are approximate.", "A shell's centre is the mean energy of the middle 80% of its filled states, over all its element's atoms, and its marks are the means around their 10% and 90% points. Its count includes its share of the bonds, so a formally empty shell has one too.", "Energies are from the Fermi level, and states are counted down to −12 eV, or −17 for Ba 5p, La 5d, In 5s and In 5p. A shell may have gaps between its marks, so its centre is a mean and needn't be a level. Weight in a distant band can pull a mark far out, and the centre too.", "Densities of states are of both spins, and are converged to about 5%, except beside narrow peaks and in dips. Those at the Fermi level are averaged over about 0.1 eV, so beside a steep edge they take in its tail.", "The rest of the states lies in shells that aren't named, such as most elements' outer s, or in no orbital, as between the atoms. Most metals' empty p shells aren't projected on, so their neighbours' counts and shares take in part of that weight.", "The empty d shell of Ba is projected on for the shares, and not for the counts.", "The d shells of Ba and La are wide enough to take in part of the neighbours' states, so their weight in the filled states and at the Fermi level can be too high.", "The f shell of La is empty in the free atom, so its count is mixed in from other states, and its weight in the filled states and at the Fermi level depends much on the projection.", "These states are calculated without spin–orbit coupling, which would split Ba 5p and In 5p."], "caution": "The crystal's structure or ground state is in some doubt; see the notes after the results.", "values": {"filled_shells": {"Ba 5p": {"electrons_per_atom": 5.9, "centre_eV": -14.55, "lower_mark_eV": -15.0, "upper_mark_eV": -14.2}, "La 5d": {"electrons_per_atom": 2.3, "centre_eV": -1.59, "lower_mark_eV": -5.1, "upper_mark_eV": -0.2}, "La 4f": {"electrons_per_atom": 0.2, "centre_eV": -0.76, "lower_mark_eV": -2.7, "upper_mark_eV": -0.1}, "In 5s": {"electrons_per_atom": 1.3, "centre_eV": -5.19, "lower_mark_eV": -5.9, "upper_mark_eV": -3.6}, "In 5p": {"electrons_per_atom": 2.3, "centre_eV": -1.26, "lower_mark_eV": -2.9, "upper_mark_eV": -0.3}}, "states_at_the_fermi_level_per_eV_per_atom": 1.06, "mean_states_per_eV_per_atom_in_ranges_from_the_fermi_level": {"−1.5 to 0 eV": 0.88, "−0.3 to 0 eV": 0.81, "0 to 0.3 eV": 0.87, "0 to 1.5 eV": 1.11}, "shares_at_the_fermi_level_percent": {"La 5d": 42, "In 5p": 30, "Ba 5d": 13, "La 4f": 7, "In 5s": 2, "the rest": 6}, "states_at_the_fermi_level_per_eV_per_atom_of_its_element": {"Ba 5d": 0.67, "La 5d": 1.12, "La 4f": 0.18, "In 5s": 0.061, "In 5p": 0.8}}, "structure": {"cell": {"a": 9.657, "c": 3.67}, "sites": [["Ba", "2a", 0, 0, 0], ["La", "4g", 0.1175, 0.6175, 0], ["In", "4h", 0.3231, 0.8231, 0.5]], "relaxed_in": "r²SCAN", "starting_structure": "a calculated one from the Alexandria database"}, "ground_state": {"method": "r²SCAN", "program": "our DFT code", "energy_above_hull_meV_per_atom": 43, "magnetic_order": "ferromagnetic", "kind_of_order_is_decided_in_this_method": false}, "notes_on_the_results": {"notes": ["Within 1.5 eV of the Fermi level the density of states, per eV and atom and averaged over about 0.1 eV, is highest (2.07) at the upper end of that range. Within 1.5 eV of the Fermi level it is lowest (0.56) at −0.25 eV.", "The remaining notes are on the crystal's structure and ground state.", "The magnetic order is undecided, since the lowest states are too close to rank with confidence. DFT often gives a metal weak moments that the real one lacks, so this one's may not be real."]}, "run_times": {"this_property": ["Our DFT code, r²SCAN single point with density of states, 2 runs (10 atoms, 160 k-points, 882-point k-mesh for the density of states, spin-polarised): 63 to 66 s each on 16 vCPUs (AMD EPYC).", "Of these, the runs added for the analysis of the shells (methods run: r²SCAN) used 17 vCPU-minutes.", "Of these, the runs added for the analysis of the Fermi level (methods run: r²SCAN) used 18 vCPU-minutes.", "A calculation may also rest on runs that weren't added for it."]}}